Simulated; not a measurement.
{"material": "amorphous Ba₀.₇Nb₀.₃O₁.₄₅ on 4H-SiC", "family": "amorphous insulators on GaN and silicon carbide", "design": {"channel": "4H-SiC", "host": "Ba", "guest": "Nb", "share": 0.3, "nitrogen": 0}, "what": "one periodic stack of amorphous Ba₀.₇Nb₀.₃O₁.₄₅ and 4H-SiC(0001), with two interfaces", "formula": "Ba24Nb10C120H24O61Si120", "method": "Quenched from the melt with the learned potential PET-MAD, and partly relaxed in r²SCAN with the channel's inner planes held. The barriers use this stack's line-up, HSE06 edges for the channel, and dielectric-dependent PBE0 edges for the vibrating glass. The channel is two mirrored halves, whose backs are capped with hydrogen and face each other across a gap.", "check_against_measurements": {"summary": "Barriers for holes were compared with 18 photoemission values from three groups, mostly of simple oxides on GaN. A change of insulator within one group's values was 0.63 eV off, against 1.03 eV for predicting no change, but among the metal oxides alone it was hardly better than predicting no change. Barriers for electrons failed the same check (1.6 eV off, no better than no change), and oxynitrides, the interface's own dipole and the other properties are unchecked.", "properties": {"barrier for holes": {"bar": "missed, with an error in a change of 0.63 eV, where 0.5 was allowed and predicting no change gives 1.03", "least_change_taken_as_resolved": "0.65 eV"}}, "failed": {"barrier for electrons": "an error in a change of 1.63 eV, against a bar of 0.50 and 1.60 for predicting no change"}}, "known_limit": "Against 12 measured cases on GaN and SiC, ten of this method's conduction edges were within about 0.8 eV, as often high as low. MgO's was about 3 eV too low, and that of an oxide of Al and Ti 1.5 eV too high. So a change in the barrier for electrons between insulators was no better than predicting none.", "caveats": ["By our own rule, a cell is partly crystallised if its cations' strongest Bragg peak is over half a perfect crystal's. Glassy ones have 0.15 to 0.4 of it, and some lie between.", "The hybrid's gaps of these glasses can miss those of real films by about 2 eV either way. Silica's is 9.9 eV against a measured 8.9 (Afanas'ev and Stesmans, 2000), and MgO's barriers on GaN are 2.3 eV for holes and 0.1 for electrons, against a measured 1.2 and 2.8 (Supardan and colleagues, 2019)."], "quench_ps": 13.8, "partly_crystallised": false, "strongest_bragg_peak_of_the_cations": 0.236, "barriers_ev": {"electrons": 0.197, "holes": 1.742}, "r2scan_gap_at_one_k_point_ev": 1.501, "largest_force_left_ev_angstrom": 0.255, "structure_from_learned_potential": {"lattice_angstrom": [[9.228, 5.328, 0.0], [-9.228, 5.328, 0.0], [0.0, 0.0, 49.499]], "sites_fractional": [["Si", 0.0081, 0.5043, 0.5542], ["Si", 0.1646, 0.8349, 0.5553], ["Si", 0.0012, 0.0076, 0.5547], ["Si", 0.1696, 0.3353, 0.5419], ["Si", 0.3356, 0.6676, 0.5548], ["Si", 0.3392, 0.1688, 0.5551], ["Si", 0.4913, 0.4921, 0.5548], ["Si", 0.6693, 0.8417, 0.5549], ["Si", 0.5005, 0.0022, 0.5557], ["Si", 0.6633, 0.3322, 0.554], ["Si", 0.8322, 0.67, 0.5571], ["Si", 0.8311, 0.1673, 0.5532], ["C", 0.1701, 0.6707, 0.5413], ["C", 0.3338, 0.001, 0.5421], ["C", 0.172, 0.1683, 0.5408], ["C", 0.3345, 0.5037, 0.5394], ["C", 0.5009, 0.8363, 0.5419], ["C", 0.4995, 0.333, 0.5405], ["C", 0.6631, 0.667, 0.5435], ["C", 0.8348, 0.0035, 0.5407], ["C", 0.6656, 0.167, 0.5409], ["C", 0.8355, 0.5022, 0.543], ["C", 0.9979, 0.8365, 0.5423], ["C", 0.9997, 0.3333, 0.5401], ["Si", 0.1674, 0.6683, 0.5033], ["Si", 0.334, 0.0001, 0.5036], ["Si", 0.168, 0.1651, 0.5019], ["Si", 0.3352, 0.5024, 0.5014], ["Si", 0.5, 0.8345, 0.5035], ["Si", 0.5002, 0.333, 0.5029], ["Si", 0.6665, 0.6668, 0.5041], ["Si", 0.8327, 0.9995, 0.5029], ["Si", 0.6655, 0.1659, 0.503], ["Si", 0.8337, 0.5014, 0.5039], ["Si", 0.9987, 0.8331, 0.5038], ["Si", 0.9983, 0.3333, 0.5016], ["C", 0.1667, 0.5, 0.4902], ["C", 0.3333, 0.8333, 0.4902], ["C", 0.1667, 1.0, 0.4902], ["C", 0.3333, 0.3333, 0.4902], ["C", 0.5, 0.6667, 0.4902], ["C", 0.5, 0.1667, 0.4902], ["C", 0.6667, 0.5, 0.4902], ["C", 0.8333, 0.8333, 0.4902], ["C", 0.6667, 1.0, 0.4902], ["C", 0.8333, 0.3333, 0.4902], ["C", 0.0, 0.6667, 0.4902], ["C", 0.0, 0.1667, 0.4902], ["Si", 0.1667, 0.5, 0.4519], ["Si", 0.3333, 0.8333, 0.4519], ["Si", 0.1667, 1.0, 0.4519], ["Si", 0.3333, 0.3333, 0.4519], ["Si", 0.5, 0.6667, 0.4519], ["Si", 0.5, 0.1667, 0.4519], ["Si", 0.6667, 0.5, 0.4519], ["Si", 0.8333, 0.8333, 0.4519], ["Si", 0.6667, 1.0, 0.4519], ["Si", 0.8333, 0.3333, 0.4519], ["Si", 0.0, 0.6667, 0.4519], ["Si", 0.0, 0.1667, 0.4519], ["C", 0.1667, 0.6667, 0.4392], ["C", 0.3333, 0.0, 0.4392], ["C", 0.1667, 0.1667, 0.4392], ["C", 0.3333, 0.5, 0.4392], ["C", 0.5, 0.8333, 0.4392], ["C", 0.5, 0.3333, 0.4392], ["C", 0.6667, 0.6667, 0.4392], ["C", 0.8333, 0.0, 0.4392], ["C", 0.6667, 0.1667, 0.4392], ["C", 0.8333, 0.5, 0.4392], ["C", 0.0, 0.8333, 0.4392], ["C", 0.0, 0.3333, 0.4392], ["Si", 0.1667, 0.6667, 0.401], ["Si", 0.3333, 0.0, 0.401], ["Si", 0.1667, 0.1667, 0.401], ["Si", 0.3333, 0.5, 0.401], ["Si", 0.5, 0.8333, 0.401], ["Si", 0.5, 0.3333, 0.401], ["Si", 0.6667, 0.6667, 0.401], ["Si", 0.8333, 0.0, 0.401], ["Si", 0.6667, 0.1667, 0.401], ["Si", 0.8333, 0.5, 0.401], ["Si", 0.0, 0.8333, 0.401], ["Si", 0.0, 0.3333, 0.401], ["C", 1.0, 0.5, 0.3884], ["C", 0.1667, 0.8333, 0.3884], ["C", 0.0, 0.0, 0.3884], ["C", 0.1667, 0.3333, 0.3884], ["C", 0.3333, 0.6667, 0.3884], ["C", 0.3333, 0.1667, 0.3884], ["C", 0.5, 0.5, 0.3884], ["C", 0.6667, 0.8333, 0.3884], ["C", 0.5, 1.0, 0.3884], ["C", 0.6667, 0.3333, 0.3884], ["C", 0.8333, 0.6667, 0.3884], ["C", 0.8333, 0.1667, 0.3884], ["Si", 1.0, 0.5, 0.3502], ["Si", 0.1667, 0.8333, 0.3502], ["Si", 0.0, 0.0, 0.3502], ["Si", 0.1667, 0.3333, 0.3502], ["Si", 0.3333, 0.6667, 0.3502], ["Si", 0.3333, 0.1667, 0.3502], ["Si", 0.5, 0.5, 0.3502], ["Si", 0.6667, 0.8333, 0.3502], ["Si", 0.5, 1.0, 0.3502], ["Si", 0.6667, 0.3333, 0.3502], ["Si", 0.8333, 0.6667, 0.3502], ["Si", 0.8333, 0.1667, 0.3502], ["C", 0.1667, 0.6667, 0.3374], ["C", 0.3333, 0.0, 0.3374], ["C", 0.1667, 0.1667, 0.3374], ["C", 0.3333, 0.5, 0.3374], ["C", 0.5, 0.8333, 0.3374], ["C", 0.5, 0.3333, 0.3374], ["C", 0.6667, 0.6667, 0.3374], ["C", 0.8333, 0.0, 0.3374], ["C", 0.6667, 0.1667, 0.3374], ["C", 0.8333, 0.5, 0.3374], ["C", 0.0, 0.8333, 0.3374], ["C", 0.0, 0.3333, 0.3374], ["H", 0.1667, 0.6667, 0.3158], ["H", 0.3333, 0.0, 0.3158], ["H", 0.1667, 0.1667, 0.3158], ["H", 0.3333, 0.5, 0.3158], ["H", 0.5, 0.8333, 0.3158], ["H", 0.5, 0.3333, 0.3158], ["H", 0.6667, 0.6667, 0.3158], ["H", 0.8333, 0.0, 0.3158], ["H", 0.6667, 0.1667, 0.3158], ["H", 0.8333, 0.5, 0.3158], ["H", 0.0, 0.8333, 0.3158], ["H", 0.0, 0.3333, 0.3158], ["Si", 1.0, 0.4989, 0.9985], ["Si", 0.1764, 0.8373, 0.9977], ["Si", 0.002, 0.0003, 0.9962], ["Si", 0.1654, 0.3321, 0.0122], ["Si", 0.3234, 0.6596, 0.0024], ["Si", 0.3376, 0.1736, 0.9978], ["Si", 0.4917, 0.4971, 0.0003], ["Si", 0.6625, 0.8317, 0.9991], ["Si", 0.5031, 0.0108, 0.0022], ["Si", 0.6687, 0.338, 0.9986], ["Si", 0.8343, 0.6676, 0.9978], ["Si", 0.835, 0.1645, 0.9989], ["C", 0.163, 0.6663, 0.013], ["C", 0.3346, 0.0059, 0.0125], ["C", 0.1673, 0.1659, 0.0126], ["C", 0.3315, 0.5013, 0.0154], ["C", 0.4952, 0.8333, 0.0121], ["C", 0.5011, 0.3357, 0.0126], ["C", 0.6641, 0.6662, 0.0114], ["C", 0.8325, 0.9966, 0.0112], ["C", 0.6721, 0.172, 0.0127], ["C", 0.8353, 0.502, 0.0119], ["C", 0.0045, 0.8355, 0.0103], ["C", 0.9981, 0.3325, 0.0135], ["Si", 0.1652, 0.6673, 0.0508], ["Si", 0.3333, 0.0012, 0.0506], ["Si", 0.1667, 0.1644, 0.0515], ["Si", 0.3345, 0.5015, 0.053], ["Si", 0.4994, 0.8338, 0.0508], ["Si", 0.501, 0.3336, 0.0504], ["Si", 0.6672, 0.6668, 0.0501], ["Si", 0.8329, 0.9983, 0.0499], ["Si", 0.6677, 0.1679, 0.0507], ["Si", 0.8337, 0.501, 0.05], ["Si", 0.0006, 0.8334, 0.0494], ["Si", 0.9977, 0.3333, 0.052], ["C", 0.1667, 0.5, 0.0635], ["C", 0.3333, 0.8333, 0.0635], ["C", 0.1667, 1.0, 0.0635], ["C", 0.3333, 0.3333, 0.0635], ["C", 0.5, 0.6667, 0.0635], ["C", 0.5, 0.1667, 0.0635], ["C", 0.6667, 0.5, 0.0635], ["C", 0.8333, 0.8333, 0.0635], ["C", 0.6667, 1.0, 0.0635], ["C", 0.8333, 0.3333, 0.0635], ["C", 0.0, 0.6667, 0.0635], ["C", 0.0, 0.1667, 0.0635], ["Si", 0.1667, 0.5, 0.1017], ["Si", 0.3333, 0.8333, 0.1017], ["Si", 0.1667, 1.0, 0.1017], ["Si", 0.3333, 0.3333, 0.1017], ["Si", 0.5, 0.6667, 0.1017], ["Si", 0.5, 0.1667, 0.1017], ["Si", 0.6667, 0.5, 0.1017], ["Si", 0.8333, 0.8333, 0.1017], ["Si", 0.6667, 1.0, 0.1017], ["Si", 0.8333, 0.3333, 0.1017], ["Si", 0.0, 0.6667, 0.1017], ["Si", 0.0, 0.1667, 0.1017], ["C", 0.1667, 0.6667, 0.1145], ["C", 0.3333, 0.0, 0.1145], ["C", 0.1667, 0.1667, 0.1145], ["C", 0.3333, 0.5, 0.1145], ["C", 0.5, 0.8333, 0.1145], ["C", 0.5, 0.3333, 0.1145], ["C", 0.6667, 0.6667, 0.1145], ["C", 0.8333, 0.0, 0.1145], ["C", 0.6667, 0.1667, 0.1145], ["C", 0.8333, 0.5, 0.1145], ["C", 0.0, 0.8333, 0.1145], ["C", 0.0, 0.3333, 0.1145], ["Si", 0.1667, 0.6667, 0.1526], ["Si", 0.3333, 0.0, 0.1526], ["Si", 0.1667, 0.1667, 0.1526], ["Si", 0.3333, 0.5, 0.1526], ["Si", 0.5, 0.8333, 0.1526], ["Si", 0.5, 0.3333, 0.1526], ["Si", 0.6667, 0.6667, 0.1526], ["Si", 0.8333, 0.0, 0.1526], ["Si", 0.6667, 0.1667, 0.1526], ["Si", 0.8333, 0.5, 0.1526], ["Si", 0.0, 0.8333, 0.1526], ["Si", 0.0, 0.3333, 0.1526], ["C", 1.0, 0.5, 0.1652], ["C", 0.1667, 0.8333, 0.1652], ["C", 0.0, 0.0, 0.1652], ["C", 0.1667, 0.3333, 0.1652], ["C", 0.3333, 0.6667, 0.1652], ["C", 0.3333, 0.1667, 0.1652], ["C", 0.5, 0.5, 0.1652], ["C", 0.6667, 0.8333, 0.1652], ["C", 0.5, 1.0, 0.1652], ["C", 0.6667, 0.3333, 0.1652], ["C", 0.8333, 0.6667, 0.1652], ["C", 0.8333, 0.1667, 0.1652], ["Si", 1.0, 0.5, 0.2035], ["Si", 0.1667, 0.8333, 0.2035], ["Si", 0.0, 0.0, 0.2035], ["Si", 0.1667, 0.3333, 0.2035], ["Si", 0.3333, 0.6667, 0.2035], ["Si", 0.3333, 0.1667, 0.2035], ["Si", 0.5, 0.5, 0.2035], ["Si", 0.6667, 0.8333, 0.2035], ["Si", 0.5, 1.0, 0.2035], ["Si", 0.6667, 0.3333, 0.2035], ["Si", 0.8333, 0.6667, 0.2035], ["Si", 0.8333, 0.1667, 0.2035], ["C", 0.1667, 0.6667, 0.2162], ["C", 0.3333, 0.0, 0.2162], ["C", 0.1667, 0.1667, 0.2162], ["C", 0.3333, 0.5, 0.2162], ["C", 0.5, 0.8333, 0.2162], ["C", 0.5, 0.3333, 0.2162], ["C", 0.6667, 0.6667, 0.2162], ["C", 0.8333, 0.0, 0.2162], ["C", 0.6667, 0.1667, 0.2162], ["C", 0.8333, 0.5, 0.2162], ["C", 0.0, 0.8333, 0.2162], ["C", 0.0, 0.3333, 0.2162], ["H", 0.1667, 0.6667, 0.2378], ["H", 0.3333, 0.0, 0.2378], ["H", 0.1667, 0.1667, 0.2378], ["H", 0.3333, 0.5, 0.2378], ["H", 0.5, 0.8333, 0.2378], ["H", 0.5, 0.3333, 0.2378], ["H", 0.6667, 0.6667, 0.2378], ["H", 0.8333, 0.0, 0.2378], ["H", 0.6667, 0.1667, 0.2378], ["H", 0.8333, 0.5, 0.2378], ["H", 0.0, 0.8333, 0.2378], ["H", 0.0, 0.3333, 0.2378], ["O", 0.2127, 0.8381, 0.9654], ["O", 0.49, 0.6607, 0.7191], ["O", 0.3205, 0.3162, 0.7253], ["Ba", 0.5366, 0.8963, 0.6882], ["O", 0.6252, 0.8785, 0.8338], ["O", 0.0987, 0.8302, 0.8871], ["O", 0.2639, 0.86, 0.8086], ["Nb", 0.3142, 0.4898, 0.7237], ["O", 0.8356, 0.1771, 0.586], ["Ba", 0.7586, 0.2696, 0.7474], ["O", 0.3448, 0.1663, 0.5885], ["O", 0.9696, 0.6428, 0.6603], ["O", 0.8686, 0.5453, 0.7801], ["Ba", 0.7018, 0.4576, 0.6863], ["O", 0.3041, 0.2758, 0.8474], ["Nb", 0.8719, 0.8438, 0.6925], ["O", 0.6598, 0.1712, 0.6305], ["O", 0.3444, 0.6503, 0.5868], ["O", 0.6351, 0.5482, 0.8783], ["O", 0.3174, 0.6451, 0.9687], ["O", 0.4466, 0.4876, 0.9692], ["Ba", 0.0372, 0.6217, 0.858], ["O", 0.2808, 0.1169, 0.7932], ["O", 0.601, 0.1756, 0.7045], ["O", 0.5122, 0.0169, 0.9682], ["O", 0.6722, 0.3273, 0.8424], ["O", 0.2443, 0.7524, 0.6877], ["O", 0.8276, 0.6718, 0.5902], ["Nb", 0.4553, 0.8286, 0.9546], ["O", 0.3513, 0.0477, 0.6394], ["O", 0.3327, 0.1829, 0.9657], ["Ba", 0.3001, 0.7842, 0.6213], ["O", 0.2228, 0.5033, 0.7542], ["O", 0.6393, 0.6311, 0.7925], ["Nb", 0.7061, 0.0325, 0.6153], ["Ba", 0.7626, 0.8261, 0.8642], ["Nb", 0.3704, 0.9957, 0.7796], ["Ba", 0.1007, 0.1308, 0.761], ["O", 0.5718, 0.8761, 0.6373], ["Nb", 0.6564, 0.3867, 0.8768], ["O", 0.9442, 0.4682, 0.7045], ["Ba", 0.0107, 0.6626, 0.9329], ["O", 0.0301, 0.4905, 0.586], ["O", 0.8284, 0.6642, 0.9652], ["O", 0.7968, 0.9563, 0.7076], ["Ba", 0.1514, 0.9893, 0.836], ["O", 0.8536, 0.1247, 0.7705], ["O", 0.0246, 0.0254, 0.9645], ["O", 0.4654, 0.8833, 0.773], ["O", 0.5239, 0.2467, 0.9004], ["Ba", 0.3329, 0.0905, 0.6966], ["O", 0.0189, 0.0461, 0.5863], ["Nb", 0.4891, 0.1908, 0.6168], ["O", 0.6668, 0.3383, 0.9661], ["O", 0.1748, 0.4732, 0.8543], ["Ba", 0.0881, 0.6851, 0.7445], ["O", 0.8734, 0.0849, 0.6352], ["O", 0.8951, 0.7281, 0.8314], ["O", 0.7487, 0.7261, 0.666], ["O", 0.641, 0.3173, 0.5865], ["O", 0.0118, 0.4851, 0.9664], ["Ba", 0.5935, 0.6441, 0.6187], ["O", 0.6289, 0.8271, 0.9654], ["Nb", 0.0821, 0.5761, 0.6772], ["Ba", 0.6822, 0.8533, 0.7566], ["Ba", 0.9594, 0.2108, 0.6805], ["O", 0.9899, 0.1348, 0.8513], ["Ba", 0.1343, 0.3016, 0.9501], ["Ba", 0.4975, 0.3485, 0.8076], ["Ba", 0.3977, 0.7066, 0.8123], ["Ba", 0.0293, 0.9042, 0.6234], ["O", 0.174, 0.2692, 0.901], ["O", 0.449, 0.46, 0.5859], ["O", 0.4583, 0.8554, 0.9195], ["Nb", 0.8345, 0.6856, 0.7951], ["O", 0.8541, 0.1746, 0.9668], ["O", 0.5554, 0.1682, 0.7848], ["O", 0.8806, 0.7235, 0.7182], ["O", 0.5488, 0.3528, 0.6386], ["O", 0.19, 0.4595, 0.6949], ["Ba", 0.1225, 0.3245, 0.6048], ["Ba", 0.2553, 0.0504, 0.9216], ["O", 0.1591, 0.833, 0.5878], ["O", 0.9367, 0.8572, 0.7769], ["Ba", 0.8494, 0.4654, 0.6181], ["O", 0.0493, 0.9947, 0.6799], ["Nb", 0.1603, 0.2969, 0.8639], ["O", 0.2697, 0.963, 0.7465], ["O", 0.5089, 0.0104, 0.5892], ["Ba", 0.7086, 0.1965, 0.9314], ["O", 0.6836, 0.8737, 0.5879], ["Ba", 0.605, 0.4992, 0.936], ["O", 0.8314, 0.442, 0.8951], ["O", 0.0725, 0.4585, 0.6476], ["Ba", 0.7559, 0.1321, 0.8177]]}, "structure_after_r2scan": {"lattice_angstrom": [[9.228, 5.328, 0.0], [-9.228, 5.328, 0.0], [0.0, 0.0, 49.499]], "sites_fractional": [["Si", 0.0087, 0.5026, 0.5544], ["Si", 0.1638, 0.8327, 0.5551], ["Si", 0.9998, 0.0048, 0.5544], ["Si", 0.1691, 0.3345, 0.5429], ["Si", 0.3359, 0.6667, 0.5545], ["Si", 0.3375, 0.1668, 0.5545], ["Si", 0.4894, 0.4892, 0.5543], ["Si", 0.668, 0.8393, 0.5547], ["Si", 0.4993, 0.0001, 0.5553], ["Si", 0.6616, 0.3297, 0.5537], ["Si", 0.8308, 0.6668, 0.5569], ["Si", 0.8297, 0.1651, 0.5533], ["C", 0.1697, 0.6691, 0.5412], ["C", 0.3326, 0.999, 0.5419], ["C", 0.1705, 0.167, 0.5407], ["C", 0.3335, 0.5023, 0.5391], ["C", 0.5007, 0.8352, 0.5417], ["C", 0.4988, 0.3314, 0.5401], ["C", 0.6621, 0.665, 0.5435], ["C", 0.8336, 0.0015, 0.5407], ["C", 0.6648, 0.1655, 0.5409], ["C", 0.835, 0.4998, 0.5432], ["C", 0.9969, 0.8342, 0.5423], ["C", 0.9988, 0.3314, 0.5403], ["Si", 0.1674, 0.668, 0.5033], ["Si", 0.3339, 0.9997, 0.5035], ["Si", 0.1677, 0.1653, 0.5018], ["Si", 0.3346, 0.5019, 0.5014], ["Si", 0.4999, 0.8343, 0.5035], ["Si", 0.5001, 0.3327, 0.5028], ["Si", 0.6662, 0.6664, 0.5041], ["Si", 0.8324, 0.9992, 0.5029], ["Si", 0.6654, 0.1655, 0.503], ["Si", 0.8338, 0.5009, 0.504], ["Si", 0.9985, 0.8327, 0.5038], ["Si", 0.9984, 0.3329, 0.5017], ["C", 0.1667, 0.5, 0.4902], ["C", 0.3333, 0.8333, 0.4902], ["C", 0.1667, 1.0, 0.4902], ["C", 0.3333, 0.3333, 0.4902], ["C", 0.5, 0.6667, 0.4902], ["C", 0.5, 0.1667, 0.4902], ["C", 0.6667, 0.5, 0.4902], ["C", 0.8333, 0.8333, 0.4902], ["C", 0.6667, 1.0, 0.4902], ["C", 0.8333, 0.3333, 0.4902], ["C", 0.0, 0.6667, 0.4902], ["C", 0.0, 0.1667, 0.4902], ["Si", 0.1667, 0.5, 0.4519], ["Si", 0.3333, 0.8333, 0.4519], ["Si", 0.1667, 1.0, 0.4519], ["Si", 0.3333, 0.3333, 0.4519], ["Si", 0.5, 0.6667, 0.4519], ["Si", 0.5, 0.1667, 0.4519], ["Si", 0.6667, 0.5, 0.4519], ["Si", 0.8333, 0.8333, 0.4519], ["Si", 0.6667, 1.0, 0.4519], ["Si", 0.8333, 0.3333, 0.4519], ["Si", 0.0, 0.6667, 0.4519], ["Si", 0.0, 0.1667, 0.4519], ["C", 0.1667, 0.6667, 0.4392], ["C", 0.3333, 0.0, 0.4392], ["C", 0.1667, 0.1667, 0.4392], ["C", 0.3333, 0.5, 0.4392], ["C", 0.5, 0.8333, 0.4392], ["C", 0.5, 0.3333, 0.4392], ["C", 0.6667, 0.6667, 0.4392], ["C", 0.8333, 0.0, 0.4392], ["C", 0.6667, 0.1667, 0.4392], ["C", 0.8333, 0.5, 0.4392], ["C", 0.0, 0.8333, 0.4392], ["C", 0.0, 0.3333, 0.4392], ["Si", 0.1667, 0.6667, 0.401], ["Si", 0.3333, 0.0, 0.401], ["Si", 0.1667, 0.1667, 0.401], ["Si", 0.3333, 0.5, 0.401], ["Si", 0.5, 0.8333, 0.401], ["Si", 0.5, 0.3333, 0.401], ["Si", 0.6667, 0.6667, 0.401], ["Si", 0.8333, 0.0, 0.401], ["Si", 0.6667, 0.1667, 0.401], ["Si", 0.8333, 0.5, 0.401], ["Si", 0.0, 0.8333, 0.401], ["Si", 0.0, 0.3333, 0.401], ["C", 1.0, 0.5, 0.3884], ["C", 0.1667, 0.8333, 0.3884], ["C", 0.0, 0.0, 0.3884], ["C", 0.1667, 0.3333, 0.3884], ["C", 0.3333, 0.6667, 0.3884], ["C", 0.3333, 0.1667, 0.3884], ["C", 0.5, 0.5, 0.3884], ["C", 0.6667, 0.8333, 0.3884], ["C", 0.5, 1.0, 0.3884], ["C", 0.6667, 0.3333, 0.3884], ["C", 0.8333, 0.6667, 0.3884], ["C", 0.8333, 0.1667, 0.3884], ["Si", 1.0, 0.5, 0.3502], ["Si", 0.1667, 0.8333, 0.3502], ["Si", 0.0, 0.0, 0.3502], ["Si", 0.1667, 0.3333, 0.3502], ["Si", 0.3333, 0.6667, 0.3502], ["Si", 0.3333, 0.1667, 0.3502], ["Si", 0.5, 0.5, 0.3502], ["Si", 0.6667, 0.8333, 0.3502], ["Si", 0.5, 1.0, 0.3502], ["Si", 0.6667, 0.3333, 0.3502], ["Si", 0.8333, 0.6667, 0.3502], ["Si", 0.8333, 0.1667, 0.3502], ["C", 0.1667, 0.6667, 0.3374], ["C", 0.3333, 0.0, 0.3374], ["C", 0.1667, 0.1667, 0.3374], ["C", 0.3333, 0.5, 0.3374], ["C", 0.5, 0.8333, 0.3374], ["C", 0.5, 0.3333, 0.3374], ["C", 0.6667, 0.6667, 0.3374], ["C", 0.8333, 0.0, 0.3374], ["C", 0.6667, 0.1667, 0.3374], ["C", 0.8333, 0.5, 0.3374], ["C", 0.0, 0.8333, 0.3374], ["C", 0.0, 0.3333, 0.3374], ["H", 0.1667, 0.6667, 0.3158], ["H", 0.3333, 0.0, 0.3158], ["H", 0.1667, 0.1667, 0.3158], ["H", 0.3333, 0.5, 0.3158], ["H", 0.5, 0.8333, 0.3158], ["H", 0.5, 0.3333, 0.3158], ["H", 0.6667, 0.6667, 0.3158], ["H", 0.8333, 0.0, 0.3158], ["H", 0.6667, 0.1667, 0.3158], ["H", 0.8333, 0.5, 0.3158], ["H", 0.0, 0.8333, 0.3158], ["H", 0.0, 0.3333, 0.3158], ["Si", 0.0009, 0.4974, 0.9989], ["Si", 0.1646, 0.8346, 0.9973], ["Si", 0.0018, 0.001, 0.9972], ["Si", 0.1653, 0.3315, 0.011], ["Si", 0.3223, 0.6621, 0.0017], ["Si", 0.3385, 0.1773, 0.9971], ["Si", 0.4983, 0.5091, 0.9999], ["Si", 0.6741, 0.8344, 0.0017], ["Si", 0.499, 0.9986, 1.0], ["Si", 0.6687, 0.333, 0.9981], ["Si", 0.8299, 0.6631, 0.9979], ["Si", 0.8332, 0.1632, 0.9993], ["C", 0.1623, 0.6679, 0.0127], ["C", 0.3336, 0.004, 0.0105], ["C", 0.1686, 0.1658, 0.0127], ["C", 0.3302, 0.5011, 0.0144], ["C", 0.4984, 0.8297, 0.0121], ["C", 0.5031, 0.3402, 0.0112], ["C", 0.6677, 0.6672, 0.0133], ["C", 0.8371, 0.0011, 0.0127], ["C", 0.666, 0.1646, 0.0119], ["C", 0.8346, 0.4983, 0.0116], ["C", 0.9983, 0.8332, 0.0109], ["C", 0.9975, 0.331, 0.0137], ["Si", 0.1651, 0.6675, 0.0506], ["Si", 0.3335, 0.0011, 0.0497], ["Si", 0.1669, 0.1647, 0.0515], ["Si", 0.3339, 0.5012, 0.0525], ["Si", 0.4996, 0.8329, 0.0508], ["Si", 0.5014, 0.3346, 0.0499], ["Si", 0.6679, 0.6664, 0.0509], ["Si", 0.8341, 0.9996, 0.0506], ["Si", 0.6662, 0.166, 0.0503], ["Si", 0.8337, 0.5003, 0.0499], ["Si", 0.999, 0.8327, 0.0495], ["Si", 0.9979, 0.3328, 0.052], ["C", 0.1667, 0.5, 0.0635], ["C", 0.3333, 0.8333, 0.0635], ["C", 0.1667, 1.0, 0.0635], ["C", 0.3333, 0.3333, 0.0635], ["C", 0.5, 0.6667, 0.0635], ["C", 0.5, 0.1667, 0.0635], ["C", 0.6667, 0.5, 0.0635], ["C", 0.8333, 0.8333, 0.0635], ["C", 0.6667, 1.0, 0.0635], ["C", 0.8333, 0.3333, 0.0635], ["C", 0.0, 0.6667, 0.0635], ["C", 0.0, 0.1667, 0.0635], ["Si", 0.1667, 0.5, 0.1017], ["Si", 0.3333, 0.8333, 0.1017], ["Si", 0.1667, 1.0, 0.1017], ["Si", 0.3333, 0.3333, 0.1017], ["Si", 0.5, 0.6667, 0.1017], ["Si", 0.5, 0.1667, 0.1017], ["Si", 0.6667, 0.5, 0.1017], ["Si", 0.8333, 0.8333, 0.1017], ["Si", 0.6667, 1.0, 0.1017], ["Si", 0.8333, 0.3333, 0.1017], ["Si", 0.0, 0.6667, 0.1017], ["Si", 0.0, 0.1667, 0.1017], ["C", 0.1667, 0.6667, 0.1145], ["C", 0.3333, 0.0, 0.1145], ["C", 0.1667, 0.1667, 0.1145], ["C", 0.3333, 0.5, 0.1145], ["C", 0.5, 0.8333, 0.1145], ["C", 0.5, 0.3333, 0.1145], ["C", 0.6667, 0.6667, 0.1145], ["C", 0.8333, 0.0, 0.1145], ["C", 0.6667, 0.1667, 0.1145], ["C", 0.8333, 0.5, 0.1145], ["C", 0.0, 0.8333, 0.1145], ["C", 0.0, 0.3333, 0.1145], ["Si", 0.1667, 0.6667, 0.1526], ["Si", 0.3333, 0.0, 0.1526], ["Si", 0.1667, 0.1667, 0.1526], ["Si", 0.3333, 0.5, 0.1526], ["Si", 0.5, 0.8333, 0.1526], ["Si", 0.5, 0.3333, 0.1526], ["Si", 0.6667, 0.6667, 0.1526], ["Si", 0.8333, 0.0, 0.1526], ["Si", 0.6667, 0.1667, 0.1526], ["Si", 0.8333, 0.5, 0.1526], ["Si", 0.0, 0.8333, 0.1526], ["Si", 0.0, 0.3333, 0.1526], ["C", 1.0, 0.5, 0.1652], ["C", 0.1667, 0.8333, 0.1652], ["C", 0.0, 0.0, 0.1652], ["C", 0.1667, 0.3333, 0.1652], ["C", 0.3333, 0.6667, 0.1652], ["C", 0.3333, 0.1667, 0.1652], ["C", 0.5, 0.5, 0.1652], ["C", 0.6667, 0.8333, 0.1652], ["C", 0.5, 1.0, 0.1652], ["C", 0.6667, 0.3333, 0.1652], ["C", 0.8333, 0.6667, 0.1652], ["C", 0.8333, 0.1667, 0.1652], ["Si", 1.0, 0.5, 0.2035], ["Si", 0.1667, 0.8333, 0.2035], ["Si", 0.0, 0.0, 0.2035], ["Si", 0.1667, 0.3333, 0.2035], ["Si", 0.3333, 0.6667, 0.2035], ["Si", 0.3333, 0.1667, 0.2035], ["Si", 0.5, 0.5, 0.2035], ["Si", 0.6667, 0.8333, 0.2035], ["Si", 0.5, 1.0, 0.2035], ["Si", 0.6667, 0.3333, 0.2035], ["Si", 0.8333, 0.6667, 0.2035], ["Si", 0.8333, 0.1667, 0.2035], ["C", 0.1667, 0.6667, 0.2162], ["C", 0.3333, 0.0, 0.2162], ["C", 0.1667, 0.1667, 0.2162], ["C", 0.3333, 0.5, 0.2162], ["C", 0.5, 0.8333, 0.2162], ["C", 0.5, 0.3333, 0.2162], ["C", 0.6667, 0.6667, 0.2162], ["C", 0.8333, 0.0, 0.2162], ["C", 0.6667, 0.1667, 0.2162], ["C", 0.8333, 0.5, 0.2162], ["C", 0.0, 0.8333, 0.2162], ["C", 0.0, 0.3333, 0.2162], ["H", 0.1667, 0.6667, 0.2378], ["H", 0.3333, 0.0, 0.2378], ["H", 0.1667, 0.1667, 0.2378], ["H", 0.3333, 0.5, 0.2378], ["H", 0.5, 0.8333, 0.2378], ["H", 0.5, 0.3333, 0.2378], ["H", 0.6667, 0.6667, 0.2378], ["H", 0.8333, 0.0, 0.2378], ["H", 0.6667, 0.1667, 0.2378], ["H", 0.8333, 0.5, 0.2378], ["H", 0.0, 0.8333, 0.2378], ["H", 0.0, 0.3333, 0.2378], ["O", 0.1645, 0.8323, 0.9648], ["O", 0.4918, 0.6087, 0.7182], ["O", 0.2969, 0.2688, 0.7221], ["Ba", 0.525, 0.8615, 0.6894], ["O", 0.5976, 0.821, 0.8229], ["O", 0.074, 0.7771, 0.8861], ["O", 0.2378, 0.8125, 0.8061], ["Nb", 0.3121, 0.451, 0.7263], ["O", 0.8318, 0.1734, 0.5863], ["Ba", 0.7319, 0.2231, 0.7459], ["O", 0.3399, 0.1614, 0.5879], ["O", 0.9639, 0.6198, 0.6592], ["O", 0.8658, 0.4991, 0.7784], ["Ba", 0.6848, 0.4365, 0.6855], ["O", 0.2624, 0.2163, 0.8502], ["Nb", 0.8598, 0.8183, 0.6924], ["O", 0.6533, 0.1644, 0.63], ["O", 0.3489, 0.6521, 0.5865], ["O", 0.5961, 0.493, 0.8767], ["O", 0.3134, 0.6578, 0.9678], ["O", 0.4767, 0.5409, 0.9686], ["Ba", 0.9942, 0.559, 0.859], ["O", 0.2506, 0.0691, 0.7941], ["O", 0.5809, 0.1258, 0.7041], ["O", 0.5007, 0.9747, 0.9659], ["O", 0.6299, 0.2659, 0.8438], ["O", 0.2283, 0.7292, 0.6888], ["O", 0.8242, 0.6657, 0.5901], ["Nb", 0.4966, 0.7977, 0.954], ["O", 0.3409, 0.0355, 0.638], ["O", 0.3388, 0.2032, 0.9648], ["Ba", 0.2888, 0.7703, 0.621], ["O", 0.2602, 0.4669, 0.7613], ["O", 0.6242, 0.5664, 0.79], ["Nb", 0.6986, 0.0239, 0.6153], ["Ba", 0.7167, 0.766, 0.858], ["Nb", 0.3412, 0.9544, 0.778], ["Ba", 0.0802, 0.078, 0.7598], ["O", 0.5642, 0.8679, 0.6373], ["Nb", 0.6162, 0.3313, 0.8776], ["O", 0.9182, 0.4336, 0.7025], ["Ba", 0.982, 0.6322, 0.9337], ["O", 0.0333, 0.4892, 0.5862], ["O", 0.8088, 0.6465, 0.9656], ["O", 0.7856, 0.9265, 0.7094], ["Ba", 0.1324, 0.9316, 0.839], ["O", 0.8273, 0.077, 0.7703], ["O", 0.0246, 0.0283, 0.9653], ["O", 0.4145, 0.8305, 0.7656], ["O", 0.4866, 0.1949, 0.9018], ["Ba", 0.3159, 0.0528, 0.6944], ["O", 0.016, 0.0403, 0.5861], ["Nb", 0.4808, 0.18, 0.6158], ["O", 0.6673, 0.321, 0.9655], ["O", 0.117, 0.3997, 0.8492], ["Ba", 0.0735, 0.6596, 0.7422], ["O", 0.8673, 0.0774, 0.6353], ["O", 0.8735, 0.676, 0.83], ["O", 0.7364, 0.705, 0.6656], ["O", 0.6354, 0.3119, 0.5861], ["O", 0.0161, 0.4786, 0.967], ["Ba", 0.5849, 0.6345, 0.6176], ["O", 0.6768, 0.84, 0.968], ["Nb", 0.0687, 0.5508, 0.6778], ["Ba", 0.6564, 0.807, 0.7594], ["Ba", 0.9574, 0.1871, 0.6821], ["O", 0.9454, 0.0635, 0.8513], ["Ba", 0.1116, 0.2982, 0.9497], ["Ba", 0.4612, 0.2992, 0.809], ["Ba", 0.3451, 0.6445, 0.8049], ["Ba", 0.017, 0.8889, 0.6221], ["O", 0.1151, 0.2318, 0.9009], ["O", 0.4437, 0.4534, 0.5853], ["O", 0.5123, 0.8213, 0.9187], ["Nb", 0.8195, 0.6307, 0.7933], ["O", 0.8497, 0.1693, 0.9671], ["O", 0.5273, 0.1204, 0.7844], ["O", 0.8743, 0.6928, 0.716], ["O", 0.5373, 0.3413, 0.6378], ["O", 0.1727, 0.4459, 0.703], ["Ba", 0.1121, 0.3084, 0.6052], ["Ba", 0.2064, 0.0185, 0.9275], ["O", 0.1566, 0.8279, 0.5876], ["O", 0.9134, 0.8006, 0.7744], ["Ba", 0.8432, 0.4519, 0.6169], ["O", 0.0346, 0.9705, 0.6792], ["Nb", 0.1099, 0.2341, 0.8632], ["O", 0.2371, 0.9388, 0.7457], ["O", 0.5059, 0.0065, 0.589], ["Ba", 0.6915, 0.1604, 0.9308], ["O", 0.6809, 0.8695, 0.5879], ["Ba", 0.571, 0.4452, 0.9372], ["O", 0.7937, 0.3917, 0.8955], ["O", 0.0805, 0.4374, 0.6499], ["Ba", 0.7326, 0.0887, 0.8162]]}, "definitions": "The barrier for holes is the channel's valence edge less the insulator's, and that for electrons is the insulator's conduction edge less the channel's. By our own rule, the glass's valence edge passes over one filled level for every 20 anions, which in oxides usually puts it 0.2 to 0.7 eV under the highest, and with nitrogen can put it further. Its conduction edge passes over up to as many empty levels that are spread over fewer than ten atoms.", "run_times": ["r²SCAN and HSE06 on the channel's crystal (8 atoms): 8 s on 16 vCPUs (Intel Xeon).", "melt, quench and vibrations of the glass with PET-MAD, 6 runs (98 atoms): 2,192 to 2,291 s each on 4 vCPUs (AMD EPYC).", "r²SCAN relaxation of the glass in the DFT code, 6 runs (98 atoms): 448 to 1,599 s each on 16 vCPUs (AMD EPYC, Intel Xeon).", "levels of the glass in the DFT code, once with HSE06 and twice with dielectric-dependent PBE0, 6 runs (98 atoms): 342 to 1,246 s each on 16 vCPUs (AMD EPYC, Intel Xeon).", "melt and quench of the insulator on the channel with PET-MAD, 10 runs (263 atoms): 698 to 8,855 s each on 16 vCPUs (AMD EPYC, Intel Xeon).", "r²SCAN relaxation of the stack in the DFT code, 10 runs (359 atoms): 239 to 1,002 s each on 16 vCPUs (AMD EPYC, Intel Xeon)."]}